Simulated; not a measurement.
{"formula": "Ag2RuF8", "space_group": "C2/m", "property": "orbital make-up of the electronic states", "method": {"name": "r²SCAN, with Löwdin's projections of the states", "program": "our DFT code", "known_error": "In our tests on 61 crystals, our DFT code and VASP agreed within 0.05 eV on a centre and 1 point on a share nine times in ten, but another choice of orbitals often changes a share by 10 to 60% of itself, and typically moves a centre by 0.1 eV, or by 0.3 for an early metal's d and 0.7 for a metal's p."}, "notes": ["Our DFT code projects the states on free atoms' orbitals, made orthogonal by Löwdin's method, and our own script averages over energy, so counts and shares are approximate.", "A shell's centre is the mean energy of the middle 80% of its filled states, over all its element's atoms, and its marks are the means around their 10% and 90% points. Its count includes its share of the bonds, so a formally empty shell has one too.", "What a shell has below the lowest energy that is counted, as in the 2s bands of N, O and F, is left out, so its count can be short.", "Energies are from the Fermi level, and states are counted down to −12 eV. A shell may have gaps between its marks, so its centre is a mean and needn't be a level. Weight in a distant band can pull a mark far out, and the centre too.", "Densities of states are of both spins, and are converged to about 5%, except beside narrow peaks and in dips. Those at the Fermi level are averaged over about 0.1 eV, so beside a steep edge they take in its tail.", "The rest of the states lies in shells that aren't named, such as most elements' outer s, or in no orbital, as between the atoms. Most metals' empty p shells aren't projected on, so their neighbours' counts and shares take in part of that weight.", "The remaining notes are on the crystal's structure and ground state.", "Without a U, r²SCAN can turn an insulating oxide or halide with moments into a metal.", "r²SCAN can give a metal moments that are too large, or that the real one lacks, and can choose the wrong order."], "caution": "The crystal's structure or ground state is in some doubt; see the notes after the results.", "values": {"filled_shells": {"Ag 4d": {"electrons_per_atom": 9.6, "centre_eV": -2.0, "lower_mark_eV": -4.5, "upper_mark_eV": -0.9}, "Ru 4d": {"electrons_per_atom": 5.2, "centre_eV": -5.49, "lower_mark_eV": -7.7, "upper_mark_eV": -1.5}, "F 2p": {"electrons_per_atom": 5.5, "centre_eV": -4.34, "lower_mark_eV": -6.6, "upper_mark_eV": -2.2}}, "states_at_the_fermi_level_per_eV_per_atom": 0.097, "mean_states_per_eV_per_atom_in_ranges_from_the_fermi_level": {"−1.5 to 0 eV": 0.55, "−0.3 to 0 eV": 0.14, "0 to 0.3 eV": 0.11, "0 to 1.5 eV": 0.24}, "shares_at_the_fermi_level_percent": {"Ag 4d": 66, "F 2p": 30, "Ru 4d": 2, "the rest": 2}, "states_at_the_fermi_level_per_eV_per_atom_of_its_element": {"Ag 4d": 0.35, "Ru 4d": 0.018, "F 2p": 0.04}}, "structure": {"cell": {"a": 9.942, "b": 7.578, "c": 4.384, "beta": 91.17}, "sites": [["Ag", "4i", 0.3758, 0, 0.2441], ["Ru", "2a", 0, 0, 0], ["F", "4i", 0.1488, 0, 0.271], ["F", "4i", 0.395, 0, 0.7448], ["F", "8j", 0.0859, 0.1765, 0.7785]], "relaxed_in": "r²SCAN", "starting_structure": "a calculated one from the Alexandria database"}, "ground_state": {"method": "r²SCAN", "program": "our DFT code", "energy_above_hull_meV_per_atom": 42, "magnetic_order": "antiferromagnetic", "kind_of_order_is_decided_in_this_method": false}, "notes_on_the_results": {"notes": ["Within 1.5 eV of the Fermi level the density of states, per eV and atom and averaged over about 0.1 eV, is highest (1.16) at −1.25 eV. It stays above half of that from −2.28 to −0.88 eV, which reaches beyond those 1.5 eV. Within 1.5 eV of the Fermi level it is lowest (0.000) at the upper end of that range.", "The remaining notes are on the crystal's structure and ground state.", "The magnetic order is undecided, since the lowest states are too close to rank with confidence.", "The ground state leaves out spin–orbit coupling, which is strong on Ru, and can change or remove the moments, and with them the order and any gap."]}, "run_times": {"this_property": ["Our DFT code, r²SCAN single point with density of states (22 atoms, 160 k-points, 945-point k-mesh for the density of states, spin-polarised): 3.1 min on 16 vCPUs (AMD EPYC)."]}}